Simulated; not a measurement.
{"formula": "Ba4AgAl", "space_group": "P4/mmm", "property": "electric field gradients and quadrupole couplings", "method": {"name": "r²SCAN+rVV10", "program": "dft", "known_error": "These runs use the DFT code's usual PAW data, as the ground state did."}, "notes": ["The gradients are for atoms at rest. Vzz is the tensor's principal value of largest size. A coupling is the size of eQVzz/h, for the isotope's tabulated quadrupole moment Q (Stone, IAEA, INDC(NDS)-0833, 2021). A site's number counts its element's sites in the structure's order.", "The gradients are those of the magnetic state, whose order, uneven filling of the orbitals or slight distortion can give a site a gradient or an asymmetry that the structure's symmetry forbids. Where it makes a site's atoms differ, the largest is given. An NQR line leaves out the hyperfine field of that order, which would split it.", "The remaining notes are on the crystal's structure and ground state.", "r²SCAN+rVV10 can give a metal moments that are too large, or that the real one lacks, and can choose the wrong order."], "caution": "Some of these results are doubtful; see the notes after them.", "structure": {"cell": {"a": 4.142, "c": 15.328}, "sites": [["Ba", "2g", 0, 0, 0.3714], ["Ba", "2h", 0.5, 0.5, 0.1248], ["Ag", "1a", 0, 0, 0], ["Al", "1d", 0.5, 0.5, 0.5]], "relaxed_in": "r²SCAN+rVV10", "starting_structure": "a calculated one from the Alexandria database"}, "values": {"sites": {"Ba1": {"Vzz_1e21_V_per_m2": 0.21, "asymmetry": 0.0, "isotope": "137Ba", "quadrupole_coupling_size_MHz": 1.23, "highest_NQR_line_MHz": 0.613}, "Ba2": {"Vzz_1e21_V_per_m2": 0.89, "asymmetry": 0.0, "isotope": "137Ba", "quadrupole_coupling_size_MHz": 5.06, "highest_NQR_line_MHz": 2.53}, "Ag": {"Vzz_1e21_V_per_m2": 1.95, "asymmetry": 0.0}, "Al": {"Vzz_1e21_V_per_m2": -0.65, "asymmetry": 0.0, "Vzz_axis": "along c", "isotope": "27Al", "quadrupole_coupling_size_MHz": 2.32, "highest_NQR_line_MHz": 0.696}}}, "ground_state": {"method": "r²SCAN+rVV10", "program": "dft", "energy_above_hull_meV_per_atom": null, "magnetic_order": "antiferromagnetic"}, "notes_on_the_results": {"notes": ["By Löwdin's projections in the DFT code, Al's p orbital along the axis of Vzz holds 0.78 electrons, and the two across it 0.65 each on average. These counts move charge from anions to cations, so they compare only between sites with like neighbours, and to about 0.03 electron. In our tests an imbalance of under 0.2 electron followed the gradient poorly.", "At Ba1, Ba2 and Ag, a coarser mesh of k-points may change the gradient by up to a quarter, or by 0.04 × 10²¹ V/m² where it is small.", "The remaining notes are on the crystal's structure and ground state.", "We don't give the energy above the hull, which is in doubt."]}, "run_times": {"this_property": ["r²SCAN+rVV10 single point with electric field gradients (12 atoms, 484 k-points, spin-polarised): 6.9 min on 4 vCPUs (Intel Xeon).", "r²SCAN+rVV10 single point with electric field gradients on a coarser k-mesh as a check (12 atoms, 162 k-points, spin-polarised): 5.9 min on 4 vCPUs (Intel Xeon).", "r²SCAN+rVV10 single point, 2 runs (12 atoms, 162 k-points, spin-polarised): 56 to 63 s each on 16 vCPUs (AMD EPYC).", "Together these used 83 vCPU-minutes."]}}